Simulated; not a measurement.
{"formula": "Fe6GaAl", "space_group": "P4/mmm", "property": "Bader charges", "method": {"name": "r²SCAN, with Bader's analysis of the density", "program": "our DFT code", "known_error": "In our tests on over 100 crystals, our DFT code's and VASP's mean charges of an element differed by 0.01 e in the median, and by about 0.3 e at most, in perchlorates, where our DFT code's match a calculation with all the electrons."}, "notes": ["Sites are numbered by element in the order of the structure's list, and are given only where an element's atoms differ by 0.05 e or more.", "A Bader charge is not an oxidation state: in a salt it's usually smaller, and in an alloy it also counts how the atoms share the space.", "Our own script averages the atoms' charges, and gives any maximum of the density on a bond between two like atoms of a non-metal or metalloid to those atoms.", "Electrons between the atoms, as in an electride, count as an atom's unless the density has a maximum there.", "The remaining notes are on the crystal's structure and ground state.", "r²SCAN puts the magnetic metals Cr, Fe and Co too low in energy beside many of their compounds, so one that has been made can seem unstable, most of all where that element is among its competing phases.", "r²SCAN can give a metal moments that are too large, or that the real one lacks, and can choose the wrong order."], "structure": {"cell": {"a": 3.658, "c": 7.22}, "sites": [["Fe", "1a", 0, 0, 0], ["Fe", "1b", 0, 0, 0.5], ["Fe", "4i", 0, 0.5, 0.2502], ["Ga", "1c", 0.5, 0.5, 0], ["Al", "1d", 0.5, 0.5, 0.5]], "relaxed_in": "r²SCAN", "starting_structure": "a guess, made by putting other elements into another crystal's structure, and relaxing or resizing it with learned potentials"}, "values": {"mean_charges_e": {"Fe": -0.22, "Ga": -0.1, "Al": 1.4}, "charges_of_unlike_sites_e": {"Fe1": 0.02, "Fe2": -0.41, "Fe3": -0.23}, "mean_basin_volumes_Å3": {"Fe": 12.7, "Ga": 13.0, "Al": 7.5}}, "ground_state": {"method": "r²SCAN", "program": "our DFT code", "energy_above_hull_meV_per_atom": 7, "magnetic_order": "ferromagnetic"}, "run_times": {"this_property": ["Our DFT code, r²SCAN single point with Bader charges (8 atoms, 968 k-points, spin-polarised): 52 s on 4 vCPUs (AMD EPYC)."]}}